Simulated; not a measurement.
{"material": "amorphous SiO₂/largely crystalline HfO₂ with an oxide layer of 75% Gd and 25% Be", "family": "dipole layers between amorphous silica and largely crystalline hafnia", "design": {"dopant": "Be", "codopant": "Gd", "share": 75}, "added_cations_1e14_per_cm2": {"Be": 1.81, "Gd": 5.44}, "method": "Learned potentials made this structure. NEP89 quenched the two films, and PET-MAD relaxed them, and then, with every mass set to 25 u, melted the middle of the stack at 5000 K, held it at 3200 K for 4.5 ps, cooled it to 1400 K in 9 ps and then to 100 K, and relaxed it. r²SCAN in VASP at 420 eV (PAW, Γ point, dipole correction) then relaxed it for up to 12 steps, towards 0.12 eV/Å. Atoms tagged 0 stayed where the potentials put them, and those tagged 2 moved as one body. A threshold shift is the vacuum step of a blank, which is the same stack with a layer of HfO₂, less this stack's. The learned potential is poor for open 4f shells, so it melted Y in place of Gd, and only the DFT relaxation tells the two apart. There Gd is trivalent, with its 4f electrons held in the core, so their levels are left out of the gap. Our DFT code has no PAW file of Eu, Gd or Yb with 4f in the core, so VASP calculated these cells. The undoped ones are our DFT code's.", "check_against_measurements": "This method missed its check: for six elements, differences between mean shifts were 0.32 V off, where 0.25 was allowed and predicting no change gives 0.44. That supports a large change's direction, and not its size. The other quantities are unchecked. No measured shift was compared for Be. Measured with Gd alone, in other stacks: about −0.35 V from a cap of unknown dose, though +0.11 V without the gate's silicon overlayer (Caraveo-Frescas et al., Applied Physics Letters, 2012).", "limits": "There is no silicon channel, gate metal or fixed charge, and the layer was put at the interface by hand. The potentials have no explicit long-range electrostatics. PET-MAD's energies favour large dipoles more than r²SCAN's do, so it probably exaggerates differences between layers. The slab's free faces can set its gap. The melt's height is fixed by an assumed volume for each oxide, which the added thickness mostly repeats.", "note": "This is one small glass. Its step scatters from glass to glass by 0.6 to 1.2 V, depending on the layer, so only the mean of many is a prediction. A state's shares are of its weight inside VASP's PAW spheres, and another division would give other shares.", "zero_of_the_shifts": "The blank only adds HfO₂ to HfO₂, which should shift nothing, yet its vacuum step lies 0.26 ± 0.05 V from that of the stack with no layer, for an unknown cause. So the zero of these shifts is unsure by about that much, and those from the blank were mostly more negative than the measured ones.", "threshold_shift_of_all_cells_V": {"mean": -0.339, "standard_error": 0.062, "cells": 125, "mean_from_the_stack_with_no_layer": -0.072}, "r2SCAN": {"vacuum_step_hafnia_less_silica_eV": -2.356, "slab_gap_eV": 3.732, "highest_filled_state_shares": {"O": 0.96, "Si": 0.01, "Hf": 0.0, "Gd": 0.03, "Be": 0.0}, "lowest_empty_state_shares": {"O": 0.15, "Si": 0.0, "Hf": 0.85, "Gd": 0.0, "Be": 0.0}, "threshold_shift_V": 0.987, "largest_force_left_eV_per_angstrom": 0.286, "dopants": {"Be": {"effective_coordination_number": 2.87, "oxygen_bond_angstrom": 1.544, "share_of_its_oxygens_on_Si": 0.67, "share_of_its_oxygens_on_Hf": 0.33}, "Gd": {"effective_coordination_number": 5.13, "oxygen_bond_angstrom": 2.287, "share_of_its_oxygens_on_Si": 0.42, "share_of_its_oxygens_on_Hf": 0.58}}, "Si_O_Si_bridges": 41, "oxygens_on_one_Si": 14, "O_O_bonds": 0}, "structure_from_the_learned_potentials": {"cell_angstrom": [10.5, 10.5, 29.0], "elements": "O O Si O O O O Si Si O O Si O O O Si O O Si Si Si O O Si O O O Si O O Si Si O O O O O Si Si O O O Si Si O O Si O O Si O O O O O O O O O Si O Si Si O O O O Si Si O O Si Hf O O O Hf Hf O O O Hf O Hf O Hf Hf O O Hf Hf O O O O Hf O O O O Hf Hf O Hf Hf O O O O O O O O O Hf Hf Hf Hf O O O O O Hf O O Hf O O O O Hf O O O Hf Hf O O O Hf O O O O O O O O Gd Gd Gd O O Gd Gd O Gd Be O O O Be", "tags": "1000101110101100011011011111001100111011010100010001010111100101000010001122121211112122222221222112121221121122111212221221111111121222112212211111111111111111111", "positions_angstrom": [[9.922, 0.367, 14.132], [0.514, 7.755, 8.072], [7.578, 5.099, 6.111], [5.448, 2.96, 7.465], [10.002, 0.562, 11.42], [6.96, 9.418, 5.894], [8.628, 7.323, 11.954], [9.274, 3.442, 12.178], [3.439, 0.072, 9.538], [1.35, 4.02, 5.526], [1.74, 0.802, 13.13], [0.034, 3.964, 6.511], [9.096, 2.838, 10.676], [2.735, 8.871, 13.06], [3.249, 5.728, 5.757], [6.077, 6.374, 8.364], [7.47, 6.648, 5.537], [9.888, 6.191, 9.836], [9.033, 1.234, 10.26], [3.808, 7.034, 6.521], [5.489, 5.9, 11.369], [5.771, 4.478, 12.028], [5.039, 7.69, 5.692], [0.178, 0.995, 12.86], [2.108, 4.157, 11.244], [4.923, 9.977, 9.874], [7.448, 0.882, 10.505], [7.991, 3.206, 14.874], [6.71, 7.757, 7.798], [0.316, 5.029, 7.702], [6.522, 10.228, 9.753], [4.813, 10.316, 16.572], [4.504, 6.445, 7.895], [2.979, 3.756, 7.598], [8.403, 8.866, 15.642], [2.699, 0.079, 10.95], [9.765, 4.993, 12.202], [4.164, 3.02, 8.422], [9.912, 6.5, 11.431], [4.373, 0.683, 12.915], [4.05, 3.232, 5.274], [2.055, 5.946, 9.292], [5.555, 2.891, 5.858], [3.008, 10.412, 12.556], [9.461, 0.794, 8.705], [3.743, 1.508, 8.83], [9.966, 0.881, 7.175], [2.52, 7.457, 18.184], [0.534, 10.145, 6.863], [2.902, 4.169, 6.006], [2.411, 9.718, 8.602], [6.225, 6.119, 9.92], [6.595, 4.036, 5.346], [8.049, 2.963, 13.181], [0.008, 2.388, 6.898], [7.237, 9.206, 13.206], [7.146, 8.907, 10.475], [3.594, 3.46, 14.07], [3.881, 6.138, 11.131], [0.559, 6.25, 8.713], [9.084, 4.483, 5.945], [7.25, 8.199, 11.961], [1.488, 8.949, 7.516], [4.187, 4.033, 9.682], [8.576, 0.774, 6.365], [6.12, 1.372, 5.683], [6.996, 5.216, 7.646], [7.029, 0.372, 6.62], [3.005, 5.057, 10.276], [2.605, 8.134, 6.63], [6.599, 0.377, 8.244], [6.583, 7.89, 6.173], [1.56, 2.14, 18.566], [3.354, 9.092, 20.042], [6.542, 5.576, 23.718], [1.623, 0.328, 21.912], [4.388, 3.797, 19.568], [2.734, 9.074, 22.194], [2.138, 6.407, 13.724], [9.4, 3.826, 21.714], [2.832, 0.542, 18.242], [1.781, 5.411, 17.889], [8.247, 5.664, 20.062], [9.59, 3.938, 19.518], [4.1, 2.078, 23.682], [1.77, 9.36, 17.928], [0.148, 0.324, 23.299], [4.153, 0.328, 21.718], [9.348, 2.077, 23.674], [2.737, 2.077, 22.203], [7.984, 5.575, 22.19], [9.347, 5.58, 23.67], [6.544, 9.07, 23.719], [2.983, 2.124, 20.138], [1.291, 2.076, 23.726], [5.399, 0.322, 23.303], [4.15, 3.824, 21.719], [0.381, 9.105, 19.421], [0.268, 0.691, 17.748], [6.869, 3.823, 21.911], [4.1, 7.194, 19.594], [5.397, 7.322, 23.296], [0.484, 3.732, 17.96], [5.398, 3.823, 23.304], [7.986, 2.074, 22.196], [8.421, 1.901, 15.827], [2.93, 5.475, 19.907], [1.62, 3.825, 21.913], [5.666, 4.04, 17.87], [6.043, 9.486, 15.808], [9.398, 7.324, 21.707], [6.87, 0.324, 21.909], [8.769, 7.467, 17.98], [6.968, 6.62, 16.636], [9.625, 10.496, 16.035], [0.145, 3.825, 23.302], [7.114, 8.67, 17.504], [2.734, 5.577, 22.196], [1.29, 5.578, 23.72], [9.402, 0.329, 21.711], [8.211, 4.038, 18.084], [4.148, 7.323, 21.712], [6.543, 2.072, 23.722], [4.279, 0.466, 19.645], [8.221, 1.978, 19.853], [0.206, 2.09, 19.975], [9.427, 0.335, 19.538], [5.856, 7.612, 18.698], [5.49, 2.055, 19.545], [5.429, 5.51, 19.887], [3.264, 5.621, 16.436], [0.145, 7.325, 23.294], [8.311, 9.117, 20.085], [1.617, 7.326, 21.902], [4.1, 9.073, 23.669], [7.984, 9.074, 22.188], [6.88, 5.623, 18.42], [5.484, 10.141, 18.137], [6.868, 7.324, 21.901], [1.292, 9.072, 23.719], [9.711, 7.441, 19.693], [9.349, 9.076, 23.664], [4.098, 5.578, 23.674], [0.256, 5.746, 19.428], [0.672, 6.28, 16.462], [6.026, 7.166, 12.228], [3.022, 3.548, 17.993], [6.362, 3.316, 15.046], [0.061, 2.676, 12.905], [7.006, 2.115, 17.814], [1.799, 4.328, 13.261], [9.081, 6.528, 15.872], [0.708, 9.108, 16.263], [0.755, 7.253, 11.79], [2.452, 7.468, 15.497], [5.363, 2.664, 13.056], [4.888, 1.415, 16.398], [4.358, 3.72, 16.069], [7.142, 9.22, 14.678], [8.841, 4.536, 15.141], [8.261, 10.487, 17.772], [3.489, 9.383, 16.422], [1.977, 7.549, 12.648]]}, "structure_after_r2SCAN": {"cell_angstrom": [10.5, 10.5, 29.0], "elements": "O O Si O O O O Si Si O O Si O O O Si O O Si Si Si O O Si O O O Si O O Si Si O O O O O Si Si O O O Si Si O O Si O O Si O O O O O O O O O Si O Si Si O O O O Si Si O O Si Hf O O O Hf Hf O O O Hf O Hf O Hf Hf O O Hf Hf O O O O Hf O O O O Hf Hf O Hf Hf O O O O O O O O O Hf Hf Hf Hf O O O O O Hf O O Hf O O O O Hf O O O Hf Hf O O O Hf O O O O O O O O Gd Gd Gd O O Gd Gd O Gd Be O O O Be", "tags": "1000101110101100011011011111001100111011010100010001010111100101000010001122121211112122222221222112121221121122111212221221111111121222112212211111111111111111111", "positions_angstrom": [[9.718, 0.703, 13.981], [0.514, 7.755, 8.072], [7.578, 5.099, 6.111], [5.448, 2.96, 7.465], [10.007, 0.679, 11.326], [6.96, 9.418, 5.894], [8.638, 7.449, 11.948], [9.268, 3.627, 12.019], [3.417, 0.092, 9.534], [1.35, 4.02, 5.526], [1.636, 0.908, 13.127], [0.034, 3.964, 6.511], [9.026, 2.936, 10.57], [2.672, 9.029, 13.032], [3.249, 5.728, 5.757], [6.077, 6.374, 8.364], [7.47, 6.648, 5.537], [9.825, 6.261, 9.763], [8.99, 1.312, 10.201], [3.808, 7.034, 6.521], [5.475, 5.919, 11.372], [5.69, 4.512, 12.091], [5.039, 7.69, 5.692], [0.11, 1.188, 12.752], [2.096, 4.218, 11.24], [4.9, 10.012, 9.911], [7.43, 0.912, 10.496], [8.128, 3.794, 14.719], [6.71, 7.757, 7.798], [0.316, 5.029, 7.702], [6.499, 10.261, 9.748], [4.806, 11.031, 16.275], [4.504, 6.445, 7.895], [2.979, 3.756, 7.598], [8.384, 9.471, 15.563], [2.662, 0.187, 10.938], [9.821, 5.15, 12.059], [4.164, 3.02, 8.422], [9.894, 6.659, 11.327], [4.267, 0.839, 12.988], [4.05, 3.232, 5.274], [2.051, 5.967, 9.289], [5.555, 2.891, 5.858], [2.929, 10.582, 12.539], [9.461, 0.794, 8.705], [3.743, 1.508, 8.83], [9.966, 0.881, 7.175], [2.512, 8.239, 18.049], [0.534, 10.145, 6.863], [2.902, 4.169, 6.006], [2.411, 9.718, 8.602], [6.219, 6.094, 9.925], [6.595, 4.036, 5.346], [8.068, 3.328, 13.105], [0.008, 2.388, 6.898], [7.185, 9.33, 13.115], [7.118, 8.918, 10.422], [3.519, 3.852, 14.087], [3.873, 6.181, 11.119], [0.559, 6.25, 8.713], [9.084, 4.483, 5.945], [7.225, 8.267, 11.922], [1.488, 8.949, 7.516], [4.185, 4.047, 9.677], [8.576, 0.774, 6.365], [6.12, 1.372, 5.683], [6.996, 5.216, 7.646], [7.029, 0.372, 6.62], [3.013, 5.079, 10.259], [2.605, 8.134, 6.63], [6.599, 0.377, 8.244], [6.583, 7.89, 6.173], [1.577, 2.912, 18.369], [3.378, 9.901, 19.827], [6.58, 6.377, 23.5], [1.661, 1.129, 21.694], [4.418, 4.578, 19.37], [2.772, 9.876, 21.976], [1.923, 6.695, 13.705], [9.438, 4.627, 21.495], [2.862, 1.338, 18.01], [1.785, 6.201, 17.763], [8.268, 6.417, 19.9], [9.601, 4.722, 19.304], [4.138, 2.879, 23.464], [1.823, 10.128, 17.72], [0.186, 1.125, 23.081], [4.191, 1.13, 21.5], [9.387, 2.878, 23.455], [2.775, 2.878, 21.984], [8.022, 6.376, 21.972], [9.385, 6.381, 23.451], [6.582, 9.872, 23.5], [3.014, 2.904, 19.925], [1.329, 2.877, 23.508], [5.437, 1.123, 23.085], [4.189, 4.626, 21.5], [0.369, 9.865, 19.169], [0.283, 1.458, 17.57], [6.908, 4.624, 21.693], [4.103, 7.981, 19.403], [5.435, 8.124, 23.078], [0.517, 4.521, 17.806], [5.436, 4.625, 23.086], [8.024, 2.876, 21.977], [8.617, 2.544, 15.706], [2.951, 6.253, 19.723], [1.658, 4.627, 21.694], [5.716, 4.824, 17.747], [6.042, 10.149, 15.577], [9.436, 8.125, 21.488], [6.908, 1.125, 21.69], [8.601, 8.088, 17.884], [6.85, 7.328, 16.434], [9.607, 11.123, 15.926], [0.183, 4.626, 23.083], [7.073, 9.426, 17.308], [2.772, 6.378, 21.978], [1.328, 6.379, 23.502], [9.44, 1.13, 21.493], [8.282, 4.93, 17.819], [4.186, 8.124, 21.494], [6.581, 2.873, 23.504], [4.3, 1.255, 19.411], [8.281, 2.806, 19.586], [0.25, 2.859, 19.788], [9.465, 1.116, 19.33], [5.839, 8.423, 18.534], [5.503, 2.824, 19.304], [5.425, 6.317, 19.695], [3.273, 6.446, 16.337], [0.183, 8.126, 23.075], [8.353, 9.91, 19.91], [1.655, 8.127, 21.683], [4.138, 9.874, 23.45], [8.022, 9.875, 21.97], [6.904, 6.454, 18.271], [5.465, 10.947, 17.857], [6.906, 8.126, 21.683], [1.33, 9.873, 23.5], [9.711, 8.224, 19.491], [9.387, 9.877, 23.445], [4.137, 6.379, 23.455], [0.263, 6.537, 19.27], [0.626, 7.063, 16.398], [6.044, 7.188, 12.222], [3.055, 4.328, 17.801], [6.547, 3.958, 15.119], [0.044, 2.851, 12.736], [7.035, 2.939, 17.529], [1.655, 4.587, 13.234], [9.025, 7.096, 15.729], [0.726, 9.846, 16.105], [0.745, 7.45, 11.588], [2.384, 8.158, 15.254], [5.273, 2.793, 13.317], [4.913, 2.106, 15.943], [4.423, 4.639, 15.912], [7.155, 9.666, 14.54], [9.032, 5.109, 14.848], [8.276, 11.163, 17.616], [3.472, 10.104, 16.217], [1.875, 7.729, 12.545]]}, "run_times": ["melt and quench of 2 cells with the learned potential PET-MAD, 64 runs (163 atoms): 2,070 to 7,181 s each on 4 vCPUs (AMD EPYC, Intel Xeon).", "r²SCAN relaxation in VASP, 127 runs (163 atoms): 736 to 7,932 s each on 16 vCPUs (AMD EPYC, Intel Xeon).", "HSE06 single point in VASP, 4 runs (163 atoms): 1,262 to 3,246 s each on 16 vCPUs (AMD EPYC)."]}